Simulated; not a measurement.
{"formula": "Sr2ZnWO6", "space_group": "P2_1/c", "property": "relaxed structure and formation energy", "method": {"name": "r²SCAN", "program": "dft", "known_error": "On oxides and halides in our tests, it missed measured formation enthalpies by 0.07 eV per atom and volumes by 1% on average. Its competing phases and elements may have used any of our builds. Put on one zero, their energies agreed within 0.13 meV per atom in nine of ten, but about one magnetic run in fifty ended in another state."}, "notes": ["A learned potential took the relaxation's first steps, and DFT finished it. No distortion of lower symmetry was looked for, except any that an order of spins or orbitals brings, so the crystal may be unstable against one.", "The values with spin–orbit coupling rest on a further run, with no atom moved. All the others leave it out.", "The hull is built from a list of measured and predicted phases of these elements, in the same method. Most of those were relaxed by a learned potential and then loosely by DFT, which in a few left the potential's cell as it was.", "In our tests the cohesive energies of 22 transition metals missed by 0.4 eV per atom on average, and a compound carries its elements' errors in proportion.", "A label such as O1 counts that element's sites, in the structure's order.", "The formation energy is relative to fcc Sr (ferromagnetic in r²SCAN, unlike the real metal; the moments lower that metal by about 8 meV per Sr atom), hcp Zn, bcc W and O₂ molecules.", "In a wide-gap oxide of Ti, V, Nb, Ta, Mo or W, the gap in r²SCAN is typically 0 to 15% below the measured edge of absorption, by our tests.", "With spin–orbit coupling a gap in r²SCAN is usually too narrow, so it needn't be nearer the real one than the gap without."], "structure": {"cell": {"a": 5.627, "b": 5.607, "c": 9.713, "beta": 125.35}, "sites": [["Sr", "4e", 0.2524, 0.017, 0.7495], ["Zn", "2a", 0, 0, 0], ["W", "2d", 0.5, 0, 0.5], ["O", "4e", 0.2077, 0.0063, 0.2609], ["O", "4e", 0.2666, 0.7173, 0.0273], ["O", "4e", 0.3125, 0.2373, 0.0279]], "relaxed_in": "r²SCAN", "before_relaxation": {"source": "a measured one from the Crystallography Open Database", "space_group": "P2_1/c", "cell": {"a": 5.632, "b": 5.608, "c": 9.721, "beta": 125.37}, "sites": [["Sr", "4e", 0.2507, 0.0095, 0.7507], ["Zn", "2a", 0, 0, 0], ["W", "2d", 0.5, 0, 0.5], ["O", "4e", 0.2112, 0.0015, 0.2603], ["O", "4e", 0.2679, 0.7204, 0.0259], ["O", "4e", 0.2975, 0.247, 0.0234]]}}, "values": {"formation_energy_eV_per_atom": -2.708, "energy_above_hull_meV_per_atom": 0, "cohesive_energy_eV_per_atom": 5.72, "band_gap_eV": 3.43, "gap_is_direct": false, "least_direct_gap_eV": 3.61, "density_g_per_cm3": 6.92, "volume_Å3_per_atom": 12.5, "magnetic_order": "none", "formation_energy_with_spin_orbit_eV_per_atom": -2.703, "band_gap_with_spin_orbit_eV": 3.33, "least_direct_gap_with_spin_orbit_eV": 3.44, "dimensions_of_bonding": 3, "is_polar": false, "nearest_neighbours_Å": {"W–O": 1.92, "Zn–O": 2.09, "Sr–O": 2.54}, "neighbours": {"Sr": "12 O at 2.54 to 3.15 Å [distorted SrO₁₂ cuboctahedron]", "Zn": "6 O at 2.09 Å [ZnO₆ octahedron]", "W": "6 O at 1.92 Å [WO₆ octahedron]", "O1": "1 W at 1.92 Å, 1 Zn at 2.09 Å (W–O–Zn 163°) and 4 Sr at 2.54 to 3.10 Å", "O2": "1 W at 1.92 Å, 1 Zn at 2.09 Å (W–O–Zn 164°) and 4 Sr at 2.57 to 3.14 Å", "O3": "1 W at 1.92 Å, 1 Zn at 2.09 Å (W–O–Zn 163°) and 4 Sr (3 at 2.56 to 2.81 and 1 at 3.15 Å)"}, "shortest_distances_of_other_pairs_Å": {"Sr–Zn": 3.35, "Sr–W": 3.36, "Sr–Sr": 3.95, "Zn–W": 3.96}, "lowest_mixture_of_other_formulas": [{"formula": "Sr2WO5", "space_group": "C2/m", "share_of_atoms": 0.8, "formation_energy_eV_per_atom": -2.97, "structure_is_from": "our own calculations"}, {"formula": "ZnO", "space_group": "P6_3mc", "share_of_atoms": 0.2, "formation_energy_eV_per_atom": -1.636, "structure_is_from": "the Materials Project"}], "energy_above_that_mixture_meV_per_atom": -5}, "measured": ["Measured at an unlisted temperature: a = 5.632 Å, b = 5.608 Å, c = 9.721 Å and β = 125.37° (Day et al., Journal of Solid State Chemistry, 2011; COD 1563083). The relaxed volume is 0.2% smaller. In the measured cell, the relaxed fractional coordinates put every atom within 0.09 Å of its measured place.", "The measured highest Raman-active phonon that isn't an LO mode is 855 cm⁻¹, by Raman scattering, on a powder (Andrews et al., Dalton Transactions, 2015).", "Measured: volume 12.52 Å³/atom (diffraction)."], "notes_on_the_results": {"notes": ["Through its 12 O, Sr shares faces with 6 Sr, 4 Zn and 4 W, and corners with 12 Sr. Through its 6 O, Zn shares faces with 8 Sr, and corners with 6 W. Through its 6 O, W shares faces with 8 Sr, and corners with 6 Zn.", "Another structure of this formula, one from the Materials Project in space group I4/m, lies 1 meV per atom above the crystal, which counts as a tie, and has nearly the same volume.", "The relaxed crystal is itself among the listed phases, one from the Materials Project, and the Materials Project or the COD lists a sample in its space group.", "No moments survive from a start with parallel spins.", "The band gap is indirect, from the zone-boundary point k = (0.5, 0, 0) to Γ. The least direct gap lies at the zone-boundary point k = (0.5, 0, 0). Here k is in the reciprocal axes of the conventional cell."]}, "run_times": {"relaxation_and_ground_state": ["r²SCAN single point (20 atoms, 36 k-points, spin-polarised): 7 s on 16 vCPUs (AMD EPYC).", "r²SCAN single point (20 atoms, 150 k-points): 3 s on one H100 GPU.", "r²SCAN single point (20 atoms, 24 k-points): 7 s on 4 vCPUs (Intel Xeon 6975P-C).", "r²SCAN relaxation (20 atoms, 36 k-points, 4 steps): 14 s on 4 vCPUs (Intel Xeon 6975P-C).", "r²SCAN single point with band energies (20 atoms, 36 k-points, bands at 92 k-points): 7 s on 16 vCPUs (AMD EPYC).", "r²SCAN single point with band energies, 2 runs (20 atoms, 36 k-points): 23 s (bands at 60 k-points) and 32 s (bands at 10 k-points) on 4 vCPUs.", "r²SCAN+SOC single point with band energies, 2 runs (20 atoms, 24 k-points): 29 s (bands at 12 k-points) and 36 s (with a search for the band edges over many further k-points) on 16 vCPUs.", "Together these used 26 vCPU-minutes and 3 s of an H100."]}}